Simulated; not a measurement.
{"formula": "SrScGa2", "space_group": "P4/mmm", "property": "optical response and colour of a metal", "method": {"name": "r²SCAN", "program": "dft", "known_error": "In our tests on 21 metals, its reflectance near 633 nm missed the measured one by 4 percentage points in the median, but by 19 to 28 in copper, TiN and AuAl₂, and in an earlier test by 38 in VN."}, "notes": ["The spectrum is that of independent particles, without local fields or spin–orbit coupling. The free electrons' damping isn't calculated, but taken as 0.1 eV. The transitions between bands are smeared by 0.1 eV, and their lifetimes, which would smooth peaks and dips, are left out.", "A reflectance is a flat surface's at normal incidence, and the colour is that of its mirror reflection in daylight. They and ε are means over polarisations. The film is free-standing and has that mean ε, and the sunlight is AM1.5G. The sphere is far smaller than the wavelength, and a value for a range is a mean over photon energy.", "The lowest plasmon is taken as the first energy at which ε₁ rises through zero with an ε₂ under 2, or under 5 if that zero is sharp. The strongest peak of energy loss can lie far higher. Over 8 eV ε₁ often grazes zero, so the plasmon can be many eV wide, and another zero could have counted. Its energy hasn't been tested against measurement."], "values": {"unscreened_plasma_energy_of_free_electrons_eV": 4.49, "least_unscreened_plasma_energy_over_polarisations_eV": 3.51, "polarisation_of_plasmon_and_onset": "across c", "lowest_plasmon_eV": 12.62, "interband_onset_eV": null, "reflectance_percent": {"450 nm": 55, "550 nm": 57, "633 nm": 59, "650 nm": 58}, "permittivity_at_633_nm": {"ε1": -3.1, "ε2": 22}, "interband_ε2": {"0.5 eV": 31, "0.75 eV": 15, "1 eV": 14, "1.25 eV": 19, "1.5 eV": 26, "2 eV": 21, "3 eV": 11, "5 eV": 6.0}, "plasmonic_quality_−ε1/ε2_at_633_nm": 0.14, "colour_CIELAB": {"L*": 80, "a*": 1, "b*": 2, "C*": 2}, "sunlight_absorbed_by_an_opaque_piece_percent": 43, "daylight_through_a_10_nm_film_percent": 24, "width_of_hyperbolic_range_eV": 0.0, "absorption_of_a_small_sphere_in_water_um2_per_um3": {"400 to 700 nm": 18, "700 to 1350 nm": 5.9}, "mean_interband_ε2_from_800_to_2500_nm": 19}, "structure": {"cell": {"a": 3.615, "c": 7.133}, "sites": [["Sr", "1a", 0, 0, 0], ["Sc", "1b", 0, 0, 0.5], ["Ga", "2h", 0.5, 0.5, 0.3052]], "relaxed_in": "r²SCAN", "starting_structure": "a calculated one from the Alexandria database"}, "ground_state": {"method": "r²SCAN", "program": "dft", "energy_above_hull_meV_per_atom": 76, "magnetic_order": "none"}, "notes_on_the_results": {"notes": ["The free electrons' plasma energy is 4.49 eV (4.9 across c and 3.5 along c). The plasmon is given for light polarised across c, where the crystal conducts best. That polarisation's ε₁ first rises through zero at 1.11 eV, but with an ε₂ of 15 that is too damped to count as a plasmon. The lowest zero that is sharp, or has little loss, is the plasmon at 12.62 eV.", "Up to 8 eV, the mean ε₂ of the transitions between bands has local peaks of 26 at 1.6 eV and 3.1 at 7.2 eV. For light polarised across c, the ε₂ of the transitions between bands is already over 1 at 0.3 eV, the lowest energy that is looked at, so no onset is given. A clear window, in which it stays under 1 just above the plasmon, is looked for only where the plasmon lies under 5 eV.", "At 633 nm, depending on the polarisation, it reflects 57% across c and 61% along c, a contrast of 4 points.", "The absorption of a small sphere of it in water has no strong, clear peak between 0.5 and 5 eV, but rises to 83 μm² per μm³ by 5 eV. The sphere's plasmon needs ε₁ near −3.5 and a small ε₂.", "From 3.91 eV to 4.56 eV, ε₁ is negative for one polarisation and positive for another, and that is the widest of several such stretches. But to count as hyperbolic it has to be larger in size than ε₂ in both, and no such range is 0.05 eV wide. Within that stretch it comes nearest at 4.16 eV, where ε is −4.3 + 6.8i across c and 1.7 + 7.2i along c."]}, "run_times": {"this_property": ["r²SCAN single point with independent-particle optics (4 atoms, 600 k-points, 300-point k-mesh for the optics, 62 bands, k·p interpolation between the k-points): 33 s on 4 vCPUs (AMD EPYC)."]}}